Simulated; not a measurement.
{"formula": "TaON", "space_group": "I4_1md", "property": "large polarons", "method": {"name": "r²SCAN, by Fröhlich's model and Feynman's solution of it, from the band masses, the Born charges and the vibrations at Γ", "program": "dft", "known_error": "In our tests on six simple semiconductors and halides, the electrons' coupling lay within 20% of the value that follows from measurements in five (listed by Devreese, arXiv:cond-mat/0004497) and was half of it in CuCl (whose measured phonon we took from memory), and holes, edges of d or f bands and compounds of Pb, Bi or Po weren't tested."}, "notes": ["Spin–orbit coupling is left out. Where an edge is made of the levels of Ta, other than s levels, it can change that carrier's mass severalfold, and the other values change with the mass.", "Masses are in electron masses, at the polar phonons' energy from each band edge, and α is the Fröhlich coupling. The model leaves out short-range forces, which can trap a carrier whatever its α.", "Here k is in the reciprocal vectors of the cell that is given.", "The remaining notes are on the crystal's structure and ground state.", "The gap in r²SCAN is typically 20 to 30% too narrow, by our tests."], "values": {"electron_frohlich_coupling": 1.08, "electron_polaron_binding_meV": 89, "electron_polaron_mass_m_e": 0.52, "hole_frohlich_coupling": 1.24, "hole_polaron_binding_meV": 103, "hole_polaron_mass_m_e": 0.77, "mean_longitudinal_polar_phonon_meV": 82}, "structure": {"cell": {"a": 3.907, "c": 10.279}, "sites": [["Ta", "4a", 0, 0, 0], ["O", "4a", 0, 0, 0.2279], ["N", "4a", 0, 0, 0.8112]], "relaxed_in": "r²SCAN", "starting_structure": "a calculated one from the Alexandria database"}, "ground_state": {"method": "r²SCAN", "program": "dft", "energy_above_hull_meV_per_atom": 74, "magnetic_order": "none"}, "notes_on_the_results": {"notes": ["ε∞ is 6.69 and ε₀ is 31.8, and 1/ε∞ − 1/ε₀, as a mean over directions, is 0.118. The longitudinal polar modes that screen most lie between 45 and 105 meV.", "Electrons, at Γ: the conductivity mass is 0.41, and α uses ⟨√m⟩² = 0.48. Summed over the polar modes, α is 1.08, and with a mean phonon of 81 meV the length √(ħ/2mω) is 9.9 Å. The polaron is bound by 88.9 meV, and its mass is 0.52. With the band's anisotropy, the coupling is taken to add to the polaron's mass as α = 1.29 would in a round band. By direction and band, the masses run from about 0.29 to 2.0 or more, so one mass stands for them only roughly.", "Holes, at the zone-boundary point k = (0, 0, 1): the conductivity mass is 0.60, and α uses ⟨√m⟩² = 0.63, over 2 bands. Summed over the polar modes, α is 1.24, and with a mean phonon of 82 meV the length √(ħ/2mω) is 8.6 Å. The polaron is bound by 103 meV, and its mass is 0.77.", "The remaining notes are on the crystal's structure and ground state.", "The crystal lies 74 meV per atom above another structure of this formula, a measured one (COD 1525454) in space group P2_1/c."]}, "run_times": {"this_property": ["r²SCAN DFPT Γ-point phonons, permittivity and Born charges with their ground state (6 atoms, 200 k-points, further k-points of its own for the field's response): 45 s on 4 vCPUs (Intel Xeon).", "r²SCAN single point with band energies, 3 runs (6 atoms, 128 k-points): from 6 s (bands at 1 k-point) to 10 s (bands at 49 k-points) on 4 vCPUs (Intel Xeon), summing to 24 s.", "Together these used 4.6 vCPU-minutes."]}}